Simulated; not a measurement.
{"formula": "La2Fe2Al", "space_group": "Cmmm", "property": "electric field gradients and quadrupole couplings", "method": {"name": "r²SCAN", "program": "dft", "known_error": "In our tests on 74 crystals, none a known magnet or with a U, 83 quadrupole couplings lay typically 10% from the measured ones, but small ones can be far off, and in four salts with nearly degenerate d orbitals Fe's Mössbauer splittings were mostly 1.6 to 3 times too large."}, "notes": ["The gradients are for atoms at rest. Vzz is the tensor's principal value of largest size. A coupling is the size of eQVzz/h, for the isotope's tabulated quadrupole moment Q (Stone, IAEA, INDC(NDS)-0833, 2021).", "The remaining notes are on the crystal's structure and ground state.", "r²SCAN puts the magnetic metals Cr, Fe and Co too low in energy beside many of their compounds, so one that has been made can seem unstable, most of all where that element is among its competing phases.", "r²SCAN can give a metal moments that are too large, or that the real one lacks, and can choose the wrong order."], "caution": "Some of these results are doubtful; see the notes after them.", "structure": {"cell": {"a": 3.766, "b": 13.825, "c": 4.436}, "sites": [["La", "4i", 0, 0.131, 0], ["Fe", "4j", 0, 0.3031, 0.5], ["Al", "2c", 0.5, 0, 0.5]], "relaxed_in": "r²SCAN", "starting_structure": "a guess, made by putting other elements into a known structure and scaling its cell"}, "values": {"sites": {"La": {"Vzz_1e21_V_per_m2": -10.8, "asymmetry": 0.24, "isotope": "139La", "quadrupole_coupling_size_MHz": 53.8, "highest_NQR_line_MHz": 11.5}, "Fe": {"Vzz_1e21_V_per_m2": 3.92, "asymmetry": 0.69}, "Al": {"Vzz_1e21_V_per_m2": -2.77, "asymmetry": 0.9, "Vzz_axis": "along b (towards a neighbouring Fe)", "isotope": "27Al", "quadrupole_coupling_size_MHz": 9.8, "highest_NQR_line_MHz": 2.63}}}, "ground_state": {"method": "r²SCAN", "program": "dft", "energy_above_hull_meV_per_atom": 232, "magnetic_order": "antiferromagnetic", "kind_of_order_is_decided_in_this_method": false}, "notes_on_the_results": {"notes": ["By Löwdin's projections, Al's p orbital along the axis of Vzz holds 0.89 electrons, and the two across it 0.71 each on average. These counts move charge from anions to cations, so they compare only between sites with like neighbours, and to about 0.03 electron. In our tests an imbalance of under 0.2 electron followed the gradient poorly.", "At La and Fe, a coarser mesh of k-points may change the gradient by up to a quarter, or by 0.04 × 10²¹ V/m² where it is small.", "The gradients are those of the magnetic state, whose order, uneven filling of the orbitals or slight distortion can give a site a gradient or an asymmetry that the structure's symmetry forbids. Where it makes a site's atoms differ, the largest is given. Vzz runs from −10.8 to −9.5 at La. An NQR line leaves out the hyperfine field of that order, which would split it.", "Where the asymmetry is near 1, Vzz's sign and axis say little.", "The remaining notes are on the crystal's structure and ground state.", "The magnetic order is undecided, since the lowest states are too close to rank with confidence."]}, "run_times": {"this_property": ["r²SCAN single point with electric field gradients, 2 runs (20 atoms, spin-polarised): 66 s (216 k-points) and 2.2 min (480 k-points) on 16 vCPUs (AMD EPYC).", "r²SCAN single point (20 atoms, 216 k-points, spin-polarised): 99 s on 16 vCPUs (AMD EPYC).", "Together these used 80 vCPU-minutes."]}}